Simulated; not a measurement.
{"formula": "CaHfSiO5", "space_group": "C2/c", "property": "Seebeck coefficient against doping and temperature", "of": {"carriers": "holes"}, "method": {"name": "Boltzmann equation at a constant relaxation time, on HSE06's bands with spin–orbit coupling, as our own script fitted them to its levels and r²SCAN's", "program": "The DFT code and BoltzTraP2 26.3.1", "known_error": "In our only tests with gaps over 1 eV in r²SCAN, on three oxides and TiCoSb, whose gaps reach 2.2 eV, it fell short of all 14 measured coefficients, typically by a third."}, "notes": ["BoltzTraP2 interpolated the bands from 512 k-points that symmetry leaves distinct, and misses further points near the edges by about 1 meV.", "Each mass is that of one parabolic band with as many holes and the same conductivity or Seebeck coefficient.", "While one sign of carrier conducts, the coefficient depends on how the relaxation time changes with energy, and not on its length. The second set of values has scattering in proportion to the density of states, which in doped crystals missed measurements by more, nearly always falling short, and sometimes had the wrong sign.", "Doping only moves the Fermi level in the static crystal's bands, which is crude at 10²¹ per cm³. Phonon drag and polarons are left out, and whether the crystal can be so doped or so heated isn't calculated.", "The remaining notes are on the crystal's structure and ground state.", "The gap in r²SCAN is typically 20 to 30% too narrow, by our tests."], "caution": "Some of these results are doubtful; see the notes after them.", "values": {"net_doping_per_cm3": [1e+18, 1e+19, 1e+20, 1e+21], "seebeck_coefficient_microvolt_per_K": {"300 K": [728, 530, 330, 124], "600 K": [775, 576, 378, 179], "900 K": [812, 614, 416, 218]}, "seebeck_coefficient_with_scattering_by_density_of_states_microvolt_per_K": {"300 K": [731, 533, 333, 120], "600 K": [756, 558, 358, 153], "900 K": [785, 586, 388, 187]}, "seebeck_coefficient_by_axis_microvolt_per_K": {"best conducting": {"300 K": [726, 528, 328, 119], "600 K": [765, 567, 368, 166], "900 K": [798, 599, 401, 202]}, "second": {"300 K": [901, 704, 510, 334], "600 K": [940, 741, 542, 332], "900 K": [930, 732, 533, 329]}, "third": {"300 K": [780, 582, 388, 226], "600 K": [898, 700, 501, 304], "900 K": [931, 733, 535, 335]}}, "conductivity_over_relaxation_time_1e18_per_ohm_m_s": {"300 K": [0.017, 0.17, 1.7, 16], "600 K": [0.012, 0.12, 1.2, 11], "900 K": [0.0087, 0.087, 0.86, 7.9]}, "conductivity_over_relaxation_time_by_axis_1e18_per_ohm_m_s": {"best conducting": {"300 K": [0.051, 0.51, 5.1, 46], "600 K": [0.035, 0.35, 3.4, 30], "900 K": [0.023, 0.23, 2.3, 21]}, "second": {"300 K": [0.00047, 0.0048, 0.048, 0.67], "600 K": [0.0015, 0.015, 0.15, 1.8], "900 K": [0.0021, 0.021, 0.21, 2.2]}, "third": {"300 K": [0.00043, 0.0043, 0.042, 0.44], "600 K": [0.00067, 0.0067, 0.067, 0.74], "900 K": [0.00084, 0.0084, 0.084, 0.88]}}, "fermi_level_below_the_valence_band_top_eV": {"300 K": [-0.17, -0.11, -0.05, 0.02], "600 K": [-0.38, -0.27, -0.15, -0.01], "900 K": [-0.62, -0.44, -0.26, -0.07]}, "conductivity_mass_in_electron_masses": {"300 K": [1.6, 1.6, 1.6, 1.8], "600 K": [2.3, 2.3, 2.3, 2.6], "900 K": [3.2, 3.2, 3.3, 3.6]}, "seebeck_mass_in_electron_masses": {"300 K": [6.2, 6.2, 6.0, 4.7], "600 K": [4.4, 4.4, 4.4, 4.0], "900 K": [3.9, 3.9, 3.9, 3.7]}, "highest_power_factor_over_relaxation_time_1e10_W_per_m_K2_s": {"300 K": 29, "600 K": 35, "900 K": 38}, "doping_at_that_power_factor_per_cm3": {"300 K": 5e+20, "600 K": 9e+20, "900 K": 1e+21}, "seebeck_coefficient_at_that_power_factor_microvolt_per_K": {"300 K": 191, "600 K": 192, "900 K": 218}, "gap_of_these_bands_eV": 6.69}, "structure": {"cell": {"a": 6.738, "b": 8.904, "c": 7.367, "beta": 113.47}, "sites": [["Ca", "4e", 0, 0.3342, 0.25], ["Hf", "4a", 0, 0, 0], ["Si", "4e", 0, 0.6795, 0.25], ["O", "4e", 0, 0.0867, 0.25], ["O", "8f", 0.1064, 0.2141, 0.6302], ["O", "8f", 0.1753, 0.4345, 0.907]], "relaxed_in": "r²SCAN", "starting_structure": "a calculated one from the Alexandria database"}, "ground_state": {"method": "r²SCAN", "program": "dft", "energy_above_hull_meV_per_atom": 7, "magnetic_order": "none"}, "notes_on_the_results": {"notes": ["The bands are r²SCAN's, corrected by a fit to HSE06's own levels at 40 k-points. Near the edges the fit misses a point that is left out of it by about 6 meV, on average.", "The bands have a gap of 6.69 eV, against a gap of 5.56 eV in r²SCAN with spin–orbit coupling.", "Within 0.3 eV of their top, the valence bands have maxima at the zone-boundary point k = (0, 1, 0) (one valley), at a point near k = (0.31, 0, −0.1) (2 valleys, 0.11 eV lower) and at Γ (one valley, 0.29 eV lower). Here k is in the reciprocal axes of the conventional cell. Valleys with a barrier of under 15 meV between them count as one.", "The values without an axis are for grains of all orientations side by side. In so low a symmetry the axes are the conductivity's principal ones, which are found anew at each doping and temperature. It can conduct under 5% as well along the second and along the third as it does at best, so the coefficient there is of little use.", "The highest power factor is sought among the dopings of 10¹⁷ to 10²¹ per cm³ that give the coefficient the carriers' own sign, and leave the Fermi level within 0.5 eV of the gap. At 900 K it is still rising at one of those limits."]}, "run_times": {"this_property": ["r²SCAN+SOC single point with band energies, 8 runs (16 atoms, 48 k-points): from 14 s (bands at 10 k-points) to 38 s (bands at 87 k-points) on 16 vCPUs (AMD EPYC), summing to 3.9 min.", "Gaussian-process model of a hybrid's correction to the bands, 3 runs: 3 to 5 s each on 4 vCPUs (AMD EPYC), summing to 12 s.", "HSE06+SOC single point with band energies, 3 runs (16 atoms, 3×3×3 k-mesh, light settings): from 80 s (bands at 9 k-points) to 89 s (bands at 12 k-points) on 16 vCPUs (AMD EPYC), summing to 4.2 min.", "BoltzTraP2, band interpolation and Boltzmann transport (16 atoms, 15 bands, 512 irreducible k-points): 9 s on 4 vCPUs (AMD EPYC).", "BoltzTraP2, band interpolation and search for valleys (16 atoms, 15 bands, 512 irreducible k-points): 5 s on 4 vCPUs (AMD EPYC).", "Together these used 2.2 vCPU-hours."]}}